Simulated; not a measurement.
{"formula": "Cs2CuPdCl6", "space_group": "I4/mmm", "property": "band gap", "method": {"name": "HSE06, without phonons or spin–orbit coupling", "program": "dft", "known_error": "In our tests HSE06 left no gap in two magnets that are measured to have one of about 1 eV or more."}, "notes": ["The calculation keeps the crystal's symmetry, so it could miss a gap that needs orbitals or charges to order, or atoms to pair.", "Spin–orbit coupling, which is left out, can open a gap in a partly filled 4d or 5d shell.", "The remaining notes are on the crystal's structure and ground state.", "r²SCAN binds monovalent Cu in halides too weakly against divalent Cu and the metal, by 0.3 to 0.5 eV for each Cu atom in our tests against measurement. So it makes the real CuCl, CuBr and CuI unstable, and halides with less Cu too stable.", "Without a U, r²SCAN+rVV10 can turn an insulating oxide or halide with moments into a metal.", "r²SCAN+rVV10 can give a metal moments that are too large, or that the real one lacks, and can choose the wrong order."], "values": {"band_gap_eV": 0.0, "sizes_of_the_largest_moments_within_atomic_spheres_μB": {"Pd": 0.55}}, "structure": {"cell": {"a": 7.05, "c": 9.887}, "sites": [["Cs", "4d", 0, 0.5, 0.25], ["Cu", "2a", 0, 0, 0], ["Pd", "2b", 0, 0, 0.5], ["Cl", "4e", 0, 0, 0.2289], ["Cl", "8h", 0.2598, 0.2598, 0]], "relaxed_in": "r²SCAN+rVV10", "starting_structure": "a calculated one, made by putting other elements into a structure from the Materials Project or the Crystallography Open Database and relaxing it with the learned potential PET-OMat"}, "ground_state": {"method": "r²SCAN+rVV10", "program": "dft", "energy_above_hull_meV_per_atom": 8, "band_gap_eV": 0.0, "magnetic_order": "ferromagnetic"}, "notes_on_the_results": {"notes": ["Neither spin has a gap at the Fermi level in HSE06."]}, "run_times": {"this_property": ["HSE06 single point with band energies, 2 runs (10 atoms, 75 k-points, bands at 4 k-points, spin-polarised): 56 to 90 s each on 16 vCPUs (Intel Xeon).", "PBEsol+U single point, 5 runs (10 atoms, 2×2×2 k-mesh, spin-polarised): 3 to 11 s each on 4 vCPUs, summing to 35 s.", "PBEsol+U search for the lowest filling of the orbitals (10 atoms, 2×2×2 k-mesh, spin-polarised, light settings): 8 s on 4 vCPUs (Intel Xeon).", "PBEsol+U single point (10 atoms, 2×2×2 k-mesh, spin-polarised): 3 s on 4 vCPUs (AMD EPYC).", "Together these used 42 vCPU-minutes."]}}